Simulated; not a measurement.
{"formula": "Tl4GaBr5", "space_group": "I4/mmm", "property": "refractive index and optical absorption", "method": {"name": "r²SCAN+rVV10 by independent particles, moved to HSE06's gap, without excitons, local fields, phonons or spin–orbit coupling", "program": "dft", "known_error": "In our tests on 54 crystals with direct gaps over 1.2 eV, it missed the refractive index measured below the gap by 3% on average, while Abbe numbers were about a quarter too high, and absorption near the edge was often only half the measured."}, "notes": ["The onsets share the error of HSE06's gap. In our tests on ten halides of Tl or Pb, HSE06 without spin–orbit coupling missed the measured gap by 0.3 eV on average, either way.", "In our tests on five halides of Tl or Pb, HSE06's gap with the coupling was 0.4 to 1.0 eV narrower than the measured one.", "Coordinates of k are in the reciprocal axes of the conventional cell.", "The remaining notes are on the crystal's structure and ground state.", "Without spin–orbit coupling, the gap in r²SCAN+rVV10 of a halide of Tl or Pb is typically about 10% too narrow.", "With spin–orbit coupling a gap in r²SCAN+rVV10 is usually too narrow, so it needn't be nearer the real one than the gap without."], "caution": "Some of these results are doubtful; see the notes after them.", "structure": {"cell": {"a": 4.618, "c": 32.59}, "sites": [["Tl", "4e", 0, 0, 0.1974], ["Tl", "4e", 0, 0, 0.4008], ["Ga", "2a", 0, 0, 0], ["Br", "2b", 0, 0, 0.5], ["Br", "4e", 0, 0, 0.0939], ["Br", "4e", 0, 0, 0.2971]], "relaxed_in": "r²SCAN+rVV10", "starting_structure": "a calculated one from the Alexandria database"}, "values": {"refractive_index_at_long_wavelengths": 2.25, "electronic_permittivity": 5.07, "refractive_index_at_589_nm": 2.41, "refractive_index_at_589_nm_by_polarisation": {"across c": 2.4, "along c": 2.42}, "birefringence_at_long_wavelengths": 0.014, "birefringence_at_589_nm": 0.017, "abbe_number": null, "onset_of_direct_absorption_at_1_per_μm_eV": 2.57, "onset_above_band_gap_eV": 0.03, "onset_of_direct_absorption_at_10_per_μm_eV": 3.55, "direct_absorption_at_589_nm_per_μm": 0, "efficiency_of_an_ideal_solar_cell_0.5_μm_thick_by_direct_absorption_percent": 10.5}, "ground_state": {"method": "r²SCAN+rVV10", "program": "dft", "energy_above_hull_meV_per_atom": 80, "magnetic_order": "none"}, "notes_on_the_results": {"notes": ["Every transition is moved up by 0.43 eV, which makes the least direct gap 2.54 eV, as in HSE06. That is also its band gap.", "The transition across r²SCAN+rVV10's least direct gap, at the zone-boundary point k = (0.5, 0, 0.5), is allowed: its Kane energy 2|p|²/m is 1.09 eV, as a mean over polarisations (1.1 across c and 1.0 along c).", "The polarisations' onsets lie close together: their spread, from where one reaches 1 per μm to where all do, is 0.01 eV.", "Up to 10 eV, the mean ε₂, smoothed by 0.1 eV, has peaks of 11 at 5.4 eV and 2.5 at 9.4 eV.", "The mean index rises by 0.1972 from 656 to 486 nm, for an Abbe number of 7.1, which doesn't count, since the crystal absorbs at or near those wavelengths.", "Sunlight (AM1.5G) offers 5.7 mA/cm² above the band gap of 2.54 eV, of which a film 500 nm thick on a mirror, with no reflection at its front, absorbs 5.1. With only the radiative loss of a perfect absorber with that gap, a film's efficiency would be 10.5%.", "Spin–orbit coupling, which is left out, narrows the least direct gap by 0.21 eV, and may move the onsets by as much."]}, "run_times": {"this_property": ["HSE06 single point with band energies (10 atoms, 25 k-points, bands at 1 k-point): 12 s on 16 vCPUs (Intel Xeon).", "r²SCAN+rVV10 single point with independent-particle optics (10 atoms, 49 k-points, 110 bands, k·p interpolation between the k-points): 38 s on 4 vCPUs (AMD EPYC).", "r²SCAN+rVV10 single point with independent-particle optics (10 atoms, 49 k-points, 1 k-point for the optics, 21 empty bands): 23 s on 4 vCPUs (Intel Xeon).", "Together these used 7.3 vCPU-minutes."]}}